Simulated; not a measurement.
{"material": "amorphous Ti₀.₇La₀.₃O₁.₅₉N₀.₁₈ on Si", "family": "amorphous insulators on silicon, germanium and other cubic channels", "design": {"channel": "Si", "host": "Ti", "guest": "La", "share": 0.3, "nitrogen": 0.1}, "what": "one cell of amorphous Ti₀.₇La₀.₃O₁.₅₉N₀.₁₈", "formula": "La11Ti26N7O58", "method": "Quenched from the melt with the learned potential PET-MAD, which also gave the vibrations, and relaxed with its cell in r²SCAN (our DFT code). The gap with vibrations is from one snapshot, so its difference from the gap at rest is noisy. A gap is at Γ. It passes over one filled level for every 20 anions, and up to as many empty ones that are spread over fewer than ten atoms. The number of empty levels that are passed over is 0 in r²SCAN, 0 in HSE06, and in dielectric-dependent PBE0 0 at rest and 1 in the snapshot. So those four gaps may not all end on the same level. With no empty level passed over in each, and the same filled ones, the gaps would be 3.11, 4.15, 4.67 and 4.33 eV. Our DFT code is version 0.2.0, and VASP is version 6.6.1, in our patched build r10. PET-MAD gives forces in two ways, as the gradient of its energy and by a quicker direct prediction, which needn't agree with it. This cell was quenched with the gradient, and the glasses in the method's own check against measurements with the direct forces. The optical permittivity is from r²SCAN in VASP.", "check_against_measurements": {"summary": "This method failed its check, against internal photoemission from one group on 12 channels and photoemission from seven groups on silicon. Between channels, a change in the insulator's conduction edge over the channel's valence edge was 0.68 eV off (root mean square), where 0.5 was allowed and predicting no change gives 0.70. A change of insulator was 0.69 eV off for electrons, against 0.64, and 0.87 for holes, against 0.92. Without silica, both were about twice as far off as predicting no change. Against internal photoemission, the conduction edges of insulators other than silica lay 0.5 eV too low on silicon, on average, and 0.5 eV too high on germanium. Barriers for holes were 0.7 eV too high on average, and Al₂O₃'s and HfO₂'s on silicon 0.9 to 2.3 eV too high. Nine of the alloy channels weren't compared, SiGe among them. The channel's gap, which the barrier for electrons subtracts, is unchecked, as are the density, the permittivity and the bonds.", "properties": {}}, "caveats": ["By our own rule, a cell is partly crystallised if its cations' strongest Bragg peak is over half a perfect crystal's. Glassy ones have 0.15 to 0.4 of it, and some lie between.", "The hybrid's gaps of these glasses can miss those of real films by about 2 eV either way. Silica's is 9.9 eV against a measured 8.9 (Afanas'ev and Stesmans, 2000)."], "quench_ps": 13.8, "partly_crystallised": false, "density_g_cm3": 4.15, "optical_permittivity_zz": 4.488, "gap_ev": {"r2scan": 3.112, "hse06": 4.15, "dielectric_dependent_pbe0": 4.666, "dielectric_dependent_pbe0_with_vibrations": 4.438}, "cations": {"La": {"anions_around": 7.0, "median_bond_angstrom": 2.492}, "Ti": {"anions_around": 5.038, "median_bond_angstrom": 1.895}}, "largest_force_left_ev_angstrom": 0.039, "structure_from_learned_potential": {"lattice_angstrom": [[11.496, 0.0, 0.0], [0.0, 11.496, 0.0], [0.0, 0.0, 11.496]], "sites_fractional": [["O", 0.0146, 0.3377, 0.1105], ["La", 0.4661, 0.0038, 0.4069], ["Ti", 0.4526, 0.1826, 0.8457], ["O", 0.0324, 0.5859, 0.0517], ["La", 0.9691, 0.9637, 0.8298], ["O", 0.28, 0.7009, 0.6418], ["O", 0.6133, 0.8583, 0.4667], ["La", 0.6948, 0.0967, 0.9613], ["O", 0.5226, 0.0251, 0.8412], ["O", 0.8043, 0.0877, 0.7466], ["Ti", 0.1047, 0.3559, 0.2358], ["O", 0.0584, 0.1177, 0.9559], ["O", 0.4891, 0.6497, 0.4912], ["O", 0.0262, 0.0331, 0.4324], ["Ti", 0.0153, 0.602, 0.2045], ["Ti", 0.0035, 0.2771, 0.9032], ["O", 0.292, 0.0939, 0.8238], ["N", 0.7262, 0.6192, 0.4269], ["Ti", 0.446, 0.6069, 0.925], ["O", 0.1056, 0.505, 0.2988], ["O", 0.5962, 0.2483, 0.8678], ["Ti", 0.4478, 0.8065, 0.1166], ["O", 0.0742, 0.3518, 0.5412], ["O", 0.7115, 0.7662, 0.2614], ["N", 0.3793, 0.239, 0.9764], ["O", 0.8555, 0.8363, 0.6947], ["O", 0.0092, 0.7445, 0.2704], ["O", 0.2499, 0.1107, 0.1114], ["O", 0.8558, 0.264, 0.965], ["O", 0.8694, 0.8672, 0.3953], ["Ti", 0.0196, 0.894, 0.3521], ["Ti", 0.0364, 0.2048, 0.4737], ["Ti", 0.2896, 0.3829, 0.8596], ["N", 0.8608, 0.569, 0.2293], ["O", 0.2537, 0.3134, 0.2242], ["O", 0.0357, 0.569, 0.6631], ["O", 0.4754, 0.3664, 0.1503], ["Ti", 0.84, 0.7058, 0.3358], ["O", 0.2678, 0.9973, 0.3343], ["Ti", 0.7879, 0.716, 0.7698], ["O", 0.116, 0.8251, 0.8589], ["O", 0.4811, 0.1574, 0.2225], ["O", 0.446, 0.1917, 0.5028], ["O", 0.0581, 0.9666, 0.2061], ["O", 0.8796, 0.6531, 0.8774], ["Ti", 0.594, 0.2476, 0.4969], ["La", 0.0972, 0.6294, 0.8663], ["O", 0.1152, 0.9709, 0.6589], ["Ti", 0.2206, 0.1549, 0.9519], ["Ti", 0.5539, 0.5012, 0.1219], ["La", 0.6055, 0.425, 0.7508], ["O", 0.4571, 0.646, 0.0946], ["Ti", 0.6137, 0.2756, 0.2153], ["Ti", 0.4359, 0.6909, 0.6413], ["N", 0.6934, 0.4187, 0.1569], ["Ti", 0.7279, 0.4811, 0.3181], ["O", 0.4688, 0.5852, 0.7556], ["O", 0.1306, 0.8328, 0.4503], ["Ti", 0.3706, 0.2375, 0.1443], ["Ti", 0.8346, 0.2252, 0.6725], ["O", 0.514, 0.4121, 0.561], ["N", 0.6115, 0.3469, 0.3631], ["O", 0.3047, 0.5282, 0.9292], ["O", 0.2976, 0.8613, 0.1182], ["Ti", 0.2185, 0.9764, 0.1924], ["La", 0.8452, 0.4817, 0.0192], ["O", 0.3301, 0.4783, 0.4327], ["O", 0.8254, 0.4232, 0.4324], ["La", 0.3006, 0.3197, 0.5686], ["O", 0.863, 0.4016, 0.6593], ["Ti", 0.8325, 0.544, 0.5371], ["La", 0.7746, 0.9677, 0.5444], ["O", 0.859, 0.0048, 0.9984], ["La", 0.2797, 0.898, 0.7585], ["Ti", 0.5969, 0.7361, 0.3664], ["Ti", 0.4833, 0.4954, 0.4283], ["O", 0.724, 0.1703, 0.1624], ["O", 0.1845, 0.1575, 0.5138], ["O", 0.6488, 0.1034, 0.4545], ["O", 0.0284, 0.2417, 0.3203], ["La", 0.9288, 0.1323, 0.1383], ["O", 0.481, 0.8248, 0.7073], ["N", 0.1708, 0.3057, 0.9295], ["Ti", 0.1794, 0.988, 0.5182], ["O", 0.3271, 0.957, 0.5598], ["N", 0.5763, 0.5154, 0.9554], ["O", 0.5599, 0.5639, 0.2885], ["O", 0.674, 0.797, 0.8508], ["La", 0.1424, 0.6272, 0.492], ["O", 0.6793, 0.2636, 0.637], ["O", 0.404, 0.3108, 0.7541], ["O", 0.9413, 0.6392, 0.4704], ["O", 0.4122, 0.7724, 0.9147], ["Ti", 0.0218, 0.4144, 0.6894], ["O", 0.4805, 0.8184, 0.273], ["O", 0.7389, 0.5977, 0.6713], ["Ti", 0.5379, 0.867, 0.871], ["O", 0.8868, 0.1704, 0.5372], ["O", 0.9916, 0.4355, 0.8597], ["O", 0.9915, 0.2389, 0.7481], ["O", 0.5513, 0.8991, 0.0356], ["O", 0.2018, 0.4203, 0.7307]]}, "structure_after_r2scan": {"lattice_angstrom": [[11.645, -0.004, 0.291], [-0.004, 11.381, -0.021], [0.291, -0.021, 11.475]], "sites_fractional": [["O", 0.0132, 0.3408, 0.1222], ["La", 0.4694, 0.0084, 0.4016], ["Ti", 0.4571, 0.1853, 0.8468], ["O", 0.0331, 0.5883, 0.048], ["La", 0.9698, 0.9555, 0.8269], ["O", 0.28, 0.6982, 0.6474], ["O", 0.607, 0.8616, 0.4668], ["La", 0.6952, 0.0921, 0.9602], ["O", 0.5278, 0.0271, 0.8377], ["O", 0.8001, 0.0875, 0.7499], ["Ti", 0.1024, 0.3559, 0.2418], ["O", 0.0617, 0.112, 0.952], ["O", 0.4868, 0.652, 0.4885], ["O", 0.03, 0.0297, 0.4445], ["Ti", 0.0133, 0.6034, 0.2021], ["Ti", 0.009, 0.268, 0.8938], ["O", 0.3, 0.0926, 0.8278], ["N", 0.7214, 0.6199, 0.4268], ["Ti", 0.4405, 0.6091, 0.9289], ["O", 0.1026, 0.5097, 0.2974], ["O", 0.597, 0.2501, 0.8712], ["Ti", 0.4456, 0.8093, 0.118], ["O", 0.0805, 0.3545, 0.5384], ["O", 0.7186, 0.7748, 0.2644], ["N", 0.3755, 0.2446, 0.9767], ["O", 0.8557, 0.8355, 0.694], ["O", 0.0012, 0.7481, 0.2672], ["O", 0.2481, 0.113, 0.1144], ["O", 0.8653, 0.262, 0.9668], ["O", 0.8693, 0.8635, 0.4125], ["Ti", 0.0182, 0.8917, 0.3615], ["Ti", 0.0408, 0.1995, 0.4787], ["Ti", 0.2902, 0.3833, 0.8592], ["N", 0.8599, 0.568, 0.2293], ["O", 0.2524, 0.3199, 0.2226], ["O", 0.0451, 0.5701, 0.663], ["O", 0.4762, 0.3689, 0.1466], ["Ti", 0.8378, 0.7081, 0.3382], ["O", 0.2694, 0.0062, 0.3386], ["Ti", 0.7882, 0.713, 0.7697], ["O", 0.1153, 0.8226, 0.8566], ["O", 0.4779, 0.1584, 0.2181], ["O", 0.4523, 0.1896, 0.5098], ["O", 0.0582, 0.9716, 0.2177], ["O", 0.8786, 0.652, 0.8736], ["Ti", 0.5975, 0.2491, 0.4962], ["La", 0.1063, 0.625, 0.8585], ["O", 0.1192, 0.9689, 0.6605], ["Ti", 0.2217, 0.154, 0.9552], ["Ti", 0.5559, 0.504, 0.1171], ["La", 0.6039, 0.4291, 0.7498], ["O", 0.4549, 0.6472, 0.0973], ["Ti", 0.6096, 0.2769, 0.2103], ["Ti", 0.4337, 0.6893, 0.642], ["N", 0.6927, 0.4219, 0.1513], ["Ti", 0.725, 0.4827, 0.3132], ["O", 0.465, 0.5861, 0.7583], ["O", 0.1331, 0.8273, 0.4457], ["Ti", 0.3689, 0.2412, 0.1436], ["Ti", 0.8326, 0.226, 0.6733], ["O", 0.5147, 0.4167, 0.5596], ["N", 0.6041, 0.3473, 0.3583], ["O", 0.3009, 0.5291, 0.9324], ["O", 0.297, 0.8619, 0.1297], ["Ti", 0.217, 0.9813, 0.201], ["La", 0.8548, 0.4806, 0.0166], ["O", 0.3309, 0.4771, 0.4363], ["O", 0.8129, 0.4169, 0.4269], ["La", 0.303, 0.3167, 0.5713], ["O", 0.865, 0.4026, 0.6582], ["Ti", 0.8239, 0.5391, 0.5307], ["La", 0.7622, 0.9683, 0.5535], ["O", 0.8585, 0.0039, 0.9994], ["La", 0.2795, 0.899, 0.7563], ["Ti", 0.5962, 0.7401, 0.3643], ["Ti", 0.4835, 0.4957, 0.4267], ["O", 0.7211, 0.1703, 0.1581], ["O", 0.1873, 0.1553, 0.5167], ["O", 0.6531, 0.1063, 0.448], ["O", 0.0335, 0.2337, 0.3256], ["La", 0.9254, 0.1314, 0.1369], ["O", 0.4775, 0.8251, 0.7077], ["N", 0.1688, 0.3035, 0.9278], ["Ti", 0.1847, 0.984, 0.5162], ["O", 0.3295, 0.9516, 0.5542], ["N", 0.5708, 0.5177, 0.9507], ["O", 0.5634, 0.568, 0.286], ["O", 0.6689, 0.7949, 0.8471], ["La", 0.1456, 0.62, 0.4899], ["O", 0.6811, 0.2643, 0.6339], ["O", 0.4093, 0.3108, 0.7539], ["O", 0.9389, 0.6276, 0.4688], ["O", 0.408, 0.7758, 0.9201], ["Ti", 0.0209, 0.4147, 0.6855], ["O", 0.485, 0.821, 0.2719], ["O", 0.7359, 0.5961, 0.672], ["Ti", 0.5344, 0.868, 0.8683], ["O", 0.8855, 0.1696, 0.5372], ["O", 0.9956, 0.4316, 0.8551], ["O", 0.9924, 0.234, 0.7391], ["O", 0.548, 0.9025, 0.0331], ["O", 0.207, 0.4218, 0.7322]]}, "run_times": ["r²SCAN and HSE06 on the channel's crystal in our DFT code (8 atoms): 26 s on 16 vCPUs (Intel Xeon).", "melt and quench of the insulator on the channel with PET-MAD, 10 runs (214 atoms): 973 to 1,450 s each on 16 vCPUs (AMD EPYC, Intel Xeon).", "r²SCAN relaxation of the stack in our DFT code, 10 runs (214 atoms): 121 to 235 s each on 16 vCPUs (AMD EPYC, Intel Xeon).", "melt, quench and vibrations of the glass with PET-MAD, on its energy's gradient, 6 runs (102 atoms): 3,514 to 3,897 s each on 4 vCPUs (AMD EPYC).", "r²SCAN relaxation of the glass in our DFT code, 6 runs (102 atoms): 158 to 529 s each on 16 vCPUs (AMD EPYC).", "levels of the glass in our DFT code, once with HSE06 and twice with dielectric-dependent PBE0, 6 runs (102 atoms): 298 to 907 s each on 16 vCPUs (AMD EPYC, Intel Xeon)."]}